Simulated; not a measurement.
{"formula": "Li2IrSi3", "space_group": "P6_3/mmc", "property": "optical response and colour of a metal", "method": {"name": "r²SCAN", "program": "dft", "known_error": "In our tests on 21 metals, its reflectance near 633 nm missed the measured one by 4 percentage points in the median, but by 19 to 28 in copper, TiN and AuAl₂, and in an earlier test by 38 in VN."}, "notes": ["The spectrum is that of independent particles, without local fields or spin–orbit coupling. The free electrons' damping isn't calculated, but taken as 0.1 eV. The transitions between bands are smeared by 0.1 eV, and their lifetimes, which would smooth peaks and dips, are left out.", "A reflectance is a flat surface's at normal incidence, and the colour is that of its mirror reflection in daylight. They and ε are means over polarisations. The film is free-standing and has that mean ε, and the sunlight is AM1.5G. The sphere is far smaller than the wavelength, and a value for a range is a mean over photon energy.", "The lowest plasmon is taken as the first energy at which ε₁ rises through zero with an ε₂ under 2, or under 5 if that zero is sharp. The strongest peak of energy loss can lie far higher."], "values": {"unscreened_plasma_energy_of_free_electrons_eV": 4.24, "least_unscreened_plasma_energy_over_polarisations_eV": 3.93, "polarisation_of_plasmon_and_onset": "along c", "lowest_plasmon_eV": 1.41, "interband_onset_eV": null, "width_of_clear_window_above_plasmon_eV": 0.0, "reflectance_percent": {"450 nm": 45, "550 nm": 47, "633 nm": 42, "650 nm": 40}, "permittivity_at_633_nm": {"ε1": 16, "ε2": 11}, "interband_ε2": {"0.5 eV": 24, "0.75 eV": 22, "1 eV": 10, "1.25 eV": 7.1, "1.5 eV": 5.1, "2 eV": 12, "3 eV": 19, "5 eV": 10}, "colour_CIELAB": {"L*": 74, "a*": -3, "b*": 0, "C*": 3}, "sunlight_absorbed_by_an_opaque_piece_percent": 53, "daylight_through_a_10_nm_film_percent": 25, "width_of_hyperbolic_range_eV": 0.0, "absorption_of_a_small_sphere_in_water_um2_per_um3": {"400 to 700 nm": 8.7, "700 to 1350 nm": 9.1}, "mean_interband_ε2_from_800_to_2500_nm": 13}, "structure": {"cell": {"a": 4.983, "c": 7.87}, "sites": [["Li", "4f", "1/3", "2/3", 0.0582], ["Ir", "2a", 0, 0, 0], ["Si", "6h", 0.829, 0.658, 0.25]], "relaxed_in": "r²SCAN", "starting_structure": "a calculated one from the Open Quantum Materials Database"}, "ground_state": {"method": "r²SCAN", "program": "dft", "energy_above_hull_meV_per_atom": 0, "magnetic_order": "none"}, "notes_on_the_results": {"notes": ["The free electrons' plasma energy is 4.24 eV (3.9 across c and 4.8 along c). The plasmon is given for light polarised along c, where the crystal conducts best. With the transitions between bands, the lowest plasmon lies at 1.41 eV, where that polarisation's ε₁ rises through zero and ε₂, with the free electrons' part, is 4.3. With such a loss a zero counts only if its width is under a fifth of its energy, and this one's width is 0.28 eV, which depends on the assumed damping. By axis, the lowest plasmons are: none under 8 eV (a zero at 1.16 eV is too damped) across c and 1.41 eV along c.", "Up to 8 eV, the mean ε₂ of the transitions between bands has a local peak of 19 at 3.1 eV. For light polarised along c, the ε₂ of the transitions between bands is already over 1 at 0.3 eV, the lowest energy that is looked at, so no onset is given. It is over 1 at the plasmon, so no clear window, in which it would stay under 1, opens there.", "At 633 nm, depending on the polarisation, it reflects 45% across c and 35% along c, a contrast of 9 points by the unrounded values.", "Between 0.5 and 5 eV, a small sphere of it in water absorbs with its most prominent peak at 1.32 eV, where its cross-section for each volume is 16 μm² per μm³ and ε is −3.2 + 4.9i for the polarisation that absorbs most. By 5 eV that cross-section has risen further, to 51. The sphere's plasmon needs ε₁ near −3.5 and a small ε₂.", "From 3.52 eV to 5.04 eV, ε₁ is negative for one polarisation and positive for another, and that is the widest of several such stretches. But to count as hyperbolic it has to be larger in size than ε₂ in both, and no such range is 0.05 eV wide. Within that stretch it comes nearest at 3.68 eV, where ε is −3.7 + 18i across c and 3.4 + 17i along c."]}, "run_times": {"this_property": ["r²SCAN single point with independent-particle optics (12 atoms, 486 k-points, 63 empty bands): 8.9 min on 4 vCPUs (AMD EPYC)."]}}